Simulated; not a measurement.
{"material": "amorphous Al₇₂B₂₈ oxynitride with 36% N", "family": "silicate glasses and oxynitrides", "design": {"base": "Al", "second": "B", "second_percent": 28, "third": null, "third_percent": 0, "fourth": null, "fourth_percent": 0, "nitrogen": 36}, "nominal_atomic_percent": {"Al": 31.7, "B": 12.33, "N": 20.15, "O": 35.82}, "method": "The learned potential PET-MAD-S 1.6 cooled 6 melts of about 100 atoms (starting temperature 3200 to 3900 K) at 89 to 110 K/ps, with its pressure corrected to DFT's, to 45% of their starting temperature, and then to 300 K in a few ps. r²SCAN+rVV10 then relaxed each glass's atoms and volume at 0 K. Springs kept the hot anions from pairing. So fast a quench leaves more disorder than a real glass has, and the composition may really crystallise or unmix. VASP then calculated the cells in r²SCAN+rVV10 at one k-point, without spin. A cell counts as relaxed if no force is over 0.15 eV/Å. A learned potential proposes how the ions follow a strain or a field, and directions in which it slides are pinned. That can leave one cell's modulus a fifth too high. The moduli are Voigt's averages, an upper bound. Neighbours are counted within 1.32 times the cation's usual distance to its three nearest anions, and their means are over the cations. The mean bond length averages each kind of bond's median. The formation energy is from the elements' crystals and molecules, whose runs had their own cutoff and k-meshes, with no correction. The electrons' responses are plain r²SCAN's. The spectrum is of independent electrons on a finer mesh, with the empty bands raised by HSE06's shift. Tauc's line is fitted where α is 30,000 to 200,000 per cm, and no gap is given where it ends well below the cells' lowest transitions. The index is at 633 nm, from ε∞ in a finite field, with that spectrum's dispersion.", "check_against_measurements": {"summary": "Against measurements on dense films and bulk glasses of oxides and oxynitrides, this method's mean error, and its root-mean-square error in a change, were: density 1% low and 5% (45 cases); Young's modulus 18% low and 21% (29 cases); index 1% high and 3% (34 cases); dielectric constant κ 3% low and 37% (76 cases); Tauc gap 13% low and 23% (31 cases, and 1 with no value). Over amorphous materials of all sorts, they were 1% high and 2% for 50 bond lengths, and 1% high and 13% for 53 coordination numbers. No formation energy or thermal conductivity was compared.", "properties": {"density": {"bar": "met", "least_change_taken_as_resolved": "12%"}, "Young's modulus": {"bar": "missed, with an error in a change of 21% (23% among films), against a bar of 11% and 64% for predicting no change", "least_change_taken_as_resolved": "26%"}, "refractive index": {"bar": "missed, with an error in a change of 4.1% among films, against a bar of 3.5% and 19% for predicting no change", "least_change_taken_as_resolved": "7%"}, "dielectric constant κ": {"bar": "missed, with an error in a change of 37% (45% among films), against a bar of 15% and 90% for predicting no change", "least_change_taken_as_resolved": "57%"}, "Tauc gap": {"bar": "missed, with an error in a change of 23%, against a bar of 9% and 39% for predicting no change", "least_change_taken_as_resolved": "26%"}, "mean bond length": {"bar": "missed, with an error in a change of 2.7% among films, against a bar of 2% and 22% for predicting no change", "least_change_taken_as_resolved": "4%"}, "mean coordination number": {"bar": "missed, with an error in a change of 13% (15% among films), against a bar of 10% and 69% for predicting no change", "least_change_taken_as_resolved": "17%"}}}, "caution": "Some of these results are doubtful; see the notes after them.", "density_g_per_cm3": {"mean": 2.872, "standard_error": 0.055, "cells": 6}, "youngs_modulus_gpa": {"mean": 159.097, "standard_error": 8.95, "cells": 6}, "refractive_index": {"mean": 1.796, "standard_error": 0.008, "cells": 4}, "static_dielectric_constant": {"mean": 8.057, "standard_error": 0.297, "cells": 4}, "tauc_gap_ev": {"mean": 5.101, "standard_error": 0.126, "cells": 4}, "mean_coordination": {"mean": 3.977, "standard_error": 0.049, "cells": 6}, "mean_bond_length_angstrom": {"mean": 1.754, "standard_error": 0.006, "cells": 6}, "formation_energy_ev_per_atom": {"mean": -2.324, "standard_error": 0.007, "cells": 6}, "reuss_lower_bound_on_youngs_modulus_gpa": 150.221, "neighbours": {"Al": {"N": {"number": 1.644, "median_distance_angstrom": 1.89}, "O": {"number": 2.723, "median_distance_angstrom": 1.81}}, "B": {"N": {"number": 1.676, "median_distance_angstrom": 1.451}, "O": {"number": 1.297, "median_distance_angstrom": 1.403}}, "N": {"Al": {"number": 2.595, "median_distance_angstrom": 1.89}, "B": {"number": 1.025, "median_distance_angstrom": 1.451}}, "O": {"Al": {"number": 2.407, "median_distance_angstrom": 1.81}, "B": {"number": 0.444, "median_distance_angstrom": 1.403}}}, "spectrum": {"note": "Near and below the gap it includes the defect states that so fast a quench leaves.", "photon_energy_ev": [4.1, 4.6, 5.1, 5.6, 6.1, 6.6, 7.1, 7.6, 8.1], "epsilon_2": [0.008, 0.008, 0.063, 0.153, 0.333, 0.747, 1.161, 1.507, 2.0]}, "notes_on_the_results": {"known_limit": "Over the 6 cells of amorphous Al₇₂B₂₈ oxynitride with 36% N, 6 of the 74 B atoms have only two neighbours. The learned potential's fast quench often leaves such atoms, so boron's coordination here, and the properties that depend on it, needn't be a real glass's.", "remarks": ["HSE06's highest filled and lowest empty levels at Γ, which may be a defect's, lie 4.13, 3.98, 4.37, 4.57 eV apart in the cells. It puts the six levels on each side of the gap 0.94 eV further apart, on average, than r²SCAN does.", "Tauc's line is fitted to the cells' mean r²SCAN spectrum of independent electrons, raised by that much, where α is 30,000 to 200,000 cm⁻¹. α first reaches 10,000 cm⁻¹ at 5.35 eV and 100,000 cm⁻¹ at 6.55 eV.", "The cells' own indices are 1.806, 1.772, 1.804, 1.802, and those cells' mean density is 2.919 g/cm³."]}, "run_times": ["melt and quench on the learned potential PET-MAD-S 1.6 (with VASP's single points, to correct its pressure), 6 runs (100 to 102 atoms): 5,581 to 6,605 s each on 4 vCPUs (AMD EPYC).", "r²SCAN+rVV10 relaxation in VASP, 6 runs (100 to 102 atoms): 200 to 619 s each on 16 vCPUs (AMD EPYC).", "r²SCAN response to a field in VASP, 4 runs (100 to 102 atoms): 495 to 832 s each on 16 vCPUs (AMD EPYC).", "r²SCAN+rVV10 force constants in VASP, 4 runs (100 to 102 atoms): 361 to 624 s each on 16 vCPUs (AMD EPYC).", "r²SCAN+rVV10 elastic constants in VASP, 6 runs (100 to 102 atoms): 476 to 807 s each on 16 vCPUs (AMD EPYC).", "HSE06 levels in VASP, 4 runs (100 to 102 atoms): 80 to 130 s each on 16 vCPUs (AMD EPYC).", "r²SCAN optical spectrum in VASP, 4 runs (100 to 102 atoms): 255 to 586 s each on 16 vCPUs (AMD EPYC)."]}